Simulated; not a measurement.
{"formula": "Ca2Si5N8", "space_group": "P2_1", "property": "band gap", "method": {"name": "HSE06, without phonons or spin–orbit coupling, but for the values that name the coupling", "program": "dft", "known_error": "In our tests on crystals other than halides to which it gave 4 to 6 eV, HSE06 missed 14 measured band gaps by 0.4 eV on average, nearly always too narrow, and 28 edges of absorption by as much, either way."}, "notes": ["HSE06's band edges were sought on its k-mesh, at points where the ground state's bands lie at or near their edges, and where its own levels pointed to a narrower gap. So a place that symmetry doesn't fix is usually taken from those bands, and is only rough.", "Coordinates of k are in the reciprocal axes of the conventional cell."], "values": {"band_gap_eV": 4.55, "gap_type": "indirect", "valence_top_at": "near k = (0.3, 0.01, −0.17)", "conduction_bottom_at": "Γ", "least_direct_gap_eV": 4.68, "least_direct_gap_at": "Γ", "band_gap_with_spin_orbit_eV": 4.55}, "measured": ["Measured on Ca2Si5N8 (monoclinic, Cc): band gap 4.96 eV (powder, diffuse reflection spectroscopy).", "Measured on Ca2Si5N8 (monoclinic, Cc): optical gap 4.44 eV.", "Measured on Ca2Si5N8 (Cc): optical gap 4.96 eV (roughly, at an unstated temperature, by diffuse reflection, on a powder)."], "structure": {"cell": {"a": 5.67, "b": 9.284, "c": 6.689, "beta": 91.19}, "sites": [["Ca", "2a", 0.2203, 0, 0.3962], ["Ca", "2a", 0.266, 0.3691, 0.3975], ["Si", "2a", 0.0039, 0.6923, 0.1588], ["Si", "2a", 0.2436, 0.4684, 0.9031], ["Si", "2a", 0.2565, 0.6955, 0.5604], ["Si", "2a", 0.2582, 0.9122, 0.9228], ["Si", "2a", 0.4923, 0.1848, 0.8165], ["N", "2a", 0.0075, 0.3562, 0.9729], ["N", "2a", 0.0198, 0.7314, 0.4042], ["N", "2a", 0.1915, 0.5365, 0.6752], ["N", "2a", 0.2491, 0.101, 0.9238], ["N", "2a", 0.2559, 0.5955, 0.0935], ["N", "2a", 0.3013, 0.8524, 0.6915], ["N", "2a", 0.4831, 0.1739, 0.5644], ["N", "2a", 0.4921, 0.8655, 0.0926]], "relaxed_in": "r²SCAN", "starting_structure": "a calculated one from the Open Quantum Materials Database"}, "ground_state": {"method": "r²SCAN", "program": "dft", "energy_above_hull_meV_per_atom": 25, "band_gap_eV": 3.77, "magnetic_order": "none"}, "notes_on_the_results": {"notes": ["Spin–orbit coupling doesn't change the gap in r²SCAN on this structure, and so is taken not to change HSE06's.", "The remaining notes are on the crystal's structure and ground state.", "The crystal lies 25 meV per atom above another structure of this formula, one from the Materials Project in space group Cc."]}, "run_times": {"this_property": ["HSE06 single point with band energies (30 atoms, 18 k-points, bands at 8 k-points): 31 s on 16 vCPUs (AMD EPYC).", "r²SCAN+SOC single point with band energies (30 atoms, 36 k-points, with a search for the band edges over many further k-points): 2.1 min on 16 vCPUs (AMD EPYC).", "Together these used 43 vCPU-minutes.", "Of these, the runs added for a study of the band edges with spin–orbit coupling (methods run: r²SCAN+SOC) used 34 vCPU-minutes.", "A calculation may also rest on runs that weren't added for it."]}}